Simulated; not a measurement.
{"formula": "Li4P2O7", "space_group": "P2_1/c", "property": "refractive index and optical absorption", "method": {"name": "r²SCAN by independent particles, moved to HSE06's gap, without excitons, local fields, phonons or spin–orbit coupling", "program": "dft", "known_error": "In our tests on 54 crystals with direct gaps over 1.2 eV, it missed the refractive index measured below the gap by 3% on average, while Abbe numbers were about a quarter too high, and absorption near the edge was often only half the measured."}, "notes": ["The onsets share the error of HSE06's gap. In our tests on 19 crystals other than halides to which it gave over 6 eV, HSE06 missed the measured gap, mostly an edge of absorption, by 0.65 eV on average, and was usually too narrow.", "The remaining notes are on the crystal's structure and ground state.", "The gap in r²SCAN is typically 20 to 30% too narrow, by our tests."], "values": {"refractive_index_at_long_wavelengths": 1.53, "electronic_permittivity": 2.34, "refractive_index_at_589_nm": 1.54, "refractive_index_at_589_nm_by_polarisation": {"along b": 1.53, "at 11° from c": 1.54, "at 44° from a": 1.55}, "birefringence_at_long_wavelengths": 0.014, "birefringence_at_589_nm": 0.014, "abbe_number": 85, "onset_of_direct_absorption_at_1_per_μm_eV": 8.49, "onset_above_band_gap_eV": 0.75, "onset_of_direct_absorption_at_10_per_μm_eV": 9.33, "direct_absorption_at_589_nm_per_μm": 0, "efficiency_of_an_ideal_solar_cell_0.5_μm_thick_by_direct_absorption_percent": 0.0}, "structure": {"cell": {"a": 5.172, "b": 13.865, "c": 9.413, "beta": 123.2}, "sites": [["Li", "4e", 0.1002, 0.1075, 0.4318], ["Li", "4e", 0.1447, 0.718, 0.9481], ["Li", "4e", 0.2573, 0.1745, 0.9532], ["Li", "4e", 0.2618, 0.5582, 0.4401], ["P", "4e", 0.4352, 0.0519, 0.2637], ["P", "4e", 0.4426, 0.6667, 0.7619], ["O", "4e", 0.1382, 0.0692, 0.255], ["O", "4e", 0.1444, 0.6886, 0.7488], ["O", "4e", 0.2796, 0.2214, 0.596], ["O", "4e", 0.2956, 0.6124, 0.1071], ["O", "4e", 0.3863, 0.0533, 0.088], ["O", "4e", 0.4083, 0.6705, 0.5904], ["O", "4e", 0.4495, 0.0574, 0.6642]], "relaxed_in": "r²SCAN", "starting_structure": "a measured one from the Crystallography Open Database"}, "ground_state": {"method": "r²SCAN", "program": "dft", "energy_above_hull_meV_per_atom": 0, "magnetic_order": "none"}, "notes_on_the_results": {"notes": ["Every transition is moved up by 1.20 eV, which makes the least direct gap 7.81 eV, as in HSE06. The band gap in HSE06 is 7.74 eV, and without phonons nothing is absorbed between the two.", "The transition across r²SCAN's least direct gap, at Γ, is forbidden or nearly so: its Kane energy 2|p|²/m is under 0.01 eV. The first transition at that point whose mean Kane energy is 1 eV or more lies 0.79 eV higher.", "Direct absorption that is under 1 per μm, but can still matter in a thick piece, begins at the least direct gap of 7.81 eV.", "Some polarisation reaches 1 per μm at 8.39 eV, and at 8.54 eV all of them do, a spread of 0.15 eV. The first polarisation lies at 19° from c and the last perpendicular to the bc plane, 74° apart.", "Up to 15 eV, the mean ε₂, smoothed by 0.1 eV, has a peak of 3.2 at 11.5 eV."]}, "run_times": {"this_property": ["HSE06 single point with band energies (52 atoms, 12 k-points, bands at 7 k-points): 37 s on 16 vCPUs (AMD EPYC).", "r²SCAN single point with independent-particle optics (52 atoms, 36 k-points, 18-point k-mesh for the optics, 277 bands, k·p interpolation between the k-points): 51 s on 16 vCPUs (AMD EPYC).", "r²SCAN single point with independent-particle optics (52 atoms, 36 k-points, 1 k-point for the optics, 102 empty bands): 25 s on 16 vCPUs (AMD EPYC).", "Together these used 30 vCPU-minutes."]}}